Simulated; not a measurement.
{"formula": "KBaVO4", "space_group": "Pnma", "property": "band gap under pressure", "method": {"name": "r²SCAN, from cells of slightly less and more volume with the shape and atoms relaxed, at 0 K", "program": "dft", "known_error": "In our tests of r²SCAN on nine mostly stiff crystals without moments, the gap's dE/d ln V was on average 1.0 eV from the measured one and its dE/dP 7 meV per GPa, though a soft crystal's error per GPa can be many times that."}, "notes": ["The remaining notes are on the crystal's structure and ground state.", "In a chromate or an alkali metal's vanadate, the gap in r²SCAN can be too wide, as four were by 15 to 23% in our tests."], "caution": "Some of these results are doubtful; see the notes after them.", "structure": {"cell": {"a": 7.772, "b": 5.887, "c": 10.393}, "sites": [["K", "4c", 0.1607, 0.25, 0.0768], ["Ba", "4c", 0.4932, 0.25, 0.8051], ["V", "4c", 0.2304, 0.25, 0.4177], ["O", "4c", 0.0114, 0.25, 0.4238], ["O", "4c", 0.308, 0.25, 0.5726], ["O", "8d", 0.2015, 0.5104, 0.8398]], "relaxed_in": "r²SCAN", "starting_structure": "a measured one from the Crystallography Open Database"}, "values": {"gap_slope_with_pressure_meV_per_GPa": 10.2, "gap_slope_with_log_volume_eV": -0.53, "least_direct_gap_slope_with_log_volume_eV": -0.71, "hydrostatic_bulk_modulus_GPa": 52.2}, "ground_state": {"method": "r²SCAN", "program": "dft", "energy_above_hull_meV_per_atom": 0, "band_gap_eV": 4.41, "magnetic_order": "none"}, "notes_on_the_results": {"notes": ["With 2% less and more volume (steps of 0.02 in ln V), and the shape and atoms relaxed, the pressure changes by +1.10 and −0.99 GPa, which is a bulk modulus of 52.2 GPa. Each 1% of volume changes a by 0.31%, b by 0.39% and c by 0.30%.", "The r²SCAN gap changes by +10 meV when squeezed and by −12 meV when stretched, so dE/d ln V is −0.53 eV and dE/dP is 10.2 meV per GPa.", "The least direct gap changes by +14 meV when squeezed and by −14 meV when stretched, so its dE/d ln V is −0.71 eV and its dE/dP is 13.6 meV per GPa.", "In this method a strain lowers the structure's energy, so it is mechanically unstable, and these results are for it with its symmetry kept.", "A slope of under 1 eV in the volume is within the method's error, so even its sign is unsure."]}, "run_times": {"this_property": ["r²SCAN relaxation in a fixed cell, 6 runs (28 atoms, 80 k-points): from 20 s (4 steps) to 31 s (5 steps) on 16 vCPUs (AMD EPYC), summing to 2.4 min.", "r²SCAN single point with band energies, 3 runs (28 atoms, 24 k-points, bands at 54 k-points): 11 to 36 s each on 16 vCPUs, summing to 61 s.", "Together these used 55 vCPU-minutes."]}}